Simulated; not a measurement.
{"formula": "Cs2Cu2ZrTe4", "space_group": "C222", "property": "spin–orbit splittings at the band edges", "method": {"name": "r²SCAN with spin–orbit coupling", "program": "dft", "known_error": "In our tests on 11 semiconductors with no atom heavier than tellurium, r²SCAN's split-off energies were typically 5% under the measured ones (in Carrier and Wei, arXiv:cond-mat/0403409), while its gaps are usually too narrow, and its spin splittings have had only one test against measurement (Sakano et al., arXiv:1205.3005)."}, "notes": ["The bands, and so the gap, were made self-consistent with spin–orbit coupling, with no atom moved.", "Coordinates of k are in the reciprocal axes of the conventional cell.", "The remaining notes are on the crystal's structure and ground state.", "r²SCAN+rVV10 puts Cu's and Ag's filled d levels too high, so such a compound's gap is typically 0.6 to 1.1 eV too narrow, and can close."], "structure": {"cell": {"a": 6.232, "b": 15.326, "c": 6.235}, "sites": [["Cs", "4k", 0.25, 0.25, 0.2493], ["Cu", "2a", 0, 0, 0], ["Cu", "2c", 0.5, 0, 0.5], ["Zr", "2b", 0, 0.5, 0], ["Te", "8l", 0.2406, 0.0973, 0.7407]], "relaxed_in": "r²SCAN+rVV10", "starting_structure": "a calculated one, made by putting other elements into a structure from the Materials Project or the Crystallography Open Database and relaxing it with the learned potential PET-OMat"}, "values": {"r²SCAN_gap_without_the_coupling_eV": 1.49, "r²SCAN_gap_with_the_coupling_eV": 1.46, "valence_top_at": "near k = (0, 0, 0.46)", "conduction_bottom_at": "zone-boundary point k = (0, 1, 0)", "valence_spin_splitting_meV": 18, "valence_spin_splitting_coefficient_α_eV_Å": 0.22, "conduction_spin_splitting_meV": 0, "conduction_spin_splitting_coefficient_α_eV_Å": 0.14}, "ground_state": {"method": "r²SCAN+rVV10", "program": "dft", "energy_above_hull_meV_per_atom": 0, "magnetic_order": "none"}, "notes_on_the_results": {"notes": ["Without the coupling, neither edge is a threefold level that lies clear of the other bands, so no split-off energy is given.", "Spins at the valence edge: the band's two branches lie 18 meV apart. The edge lies 0.042 Å⁻¹ from the zone-boundary point k = (0, 0, 0.5), where time reversal makes them meet, and 4.3 meV higher than the band there. Near that point they part by 2αk, with a linear coefficient α of 0.22 eV Å along [0 0 1], 0.16 along [1 0 0], and 0.08 at right angles to both. The spins point towards the point or away from it, in a radial pattern. Their component along any one axis makes up at most 63% of their squared length, with each direction of k weighted by its splitting squared. But the spin–orbit field that splits the branches keeps less to one axis than the spins do, since they follow it more fully along some axes than along others. The field's share, which is the largest α² over the sum of α² along α's three principal axes, is 59%, and counts as the overall share. Rashba's pattern makes up 0% of the spins' squared length, with the same weights.", "Spins at the conduction edge: the band's two branches lie within 1 meV of each other. Near the zone-boundary point k = (0, 1, 0) they part by 2αk, with a linear coefficient α of 0.14 eV Å along [1 0 0], 0.06 along [0 0 1], and next to nothing at right angles to both. The spins turn the opposite way to k as k goes round the point, in Dresselhaus's pattern. Their component along any one axis makes up at most 82% of their squared length, with each direction of k weighted by its splitting squared. Rashba's pattern makes up 0% of the spins' squared length, with the same weights."]}, "run_times": {"this_property": ["r²SCAN single point, 2 runs (9 atoms): 15 s (36 k-points) and 33 s (144 k-points) on 4 vCPUs (Intel Xeon).", "r²SCAN single point with band energies, 2 runs (9 atoms, 36 k-points): 18 s (bands at 15 k-points) and 40 s (bands at 64 k-points) on 4 vCPUs (Intel Xeon).", "r²SCAN+SOC single point with band energies (9 atoms, 36 k-points, with a search for the band edges over many further k-points): 54 s on 16 vCPUs (Intel Xeon).", "Together these used 21 vCPU-minutes."]}}